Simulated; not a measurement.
{"formula": "Rb2Mg3SiAs4", "space_group": "C222", "property": "spin–orbit splittings at the band edges", "method": {"name": "r²SCAN with spin–orbit coupling", "program": "dft", "known_error": "In our tests on 11 semiconductors with no atom heavier than tellurium, r²SCAN's split-off energies were typically 5% under the measured ones (in Carrier and Wei, arXiv:cond-mat/0403409), while its gaps are usually too narrow, and its spin splittings have had only one test against measurement (Sakano et al., arXiv:1205.3005)."}, "notes": ["The bands, and so the gap, were made self-consistent with spin–orbit coupling, with no atom moved.", "Coordinates of k are in the reciprocal axes of the conventional cell.", "The remaining notes are on the crystal's structure and ground state.", "The gap in r²SCAN+rVV10 is typically 20 to 30% too narrow, by our tests."], "values": {"r²SCAN_gap_without_the_coupling_eV": 1.39, "r²SCAN_gap_with_the_coupling_eV": 1.38, "valence_top_at": "near k = (0, 0, 0.42)", "conduction_bottom_at": "near k = (0.53, 0, 0.49)", "valence_spin_splitting_meV": 20, "valence_spin_splitting_coefficient_α_eV_Å": 0.13, "conduction_spin_splitting_meV": 1}, "structure": {"cell": {"a": 6.068, "b": 14.427, "c": 6.06}, "sites": [["Rb", "4k", 0.25, 0.25, 0.2513], ["Mg", "2a", 0, 0, 0], ["Mg", "2b", 0, 0.5, 0], ["Mg", "2c", 0.5, 0, 0.5], ["Si", "2d", 0, 0, 0.5], ["As", "8l", 0.2268, 0.1017, 0.7268]], "relaxed_in": "r²SCAN+rVV10", "starting_structure": "a calculated one, made by putting other elements into a structure from the Materials Project or the Crystallography Open Database and relaxing it with the learned potential PET-OMat"}, "ground_state": {"method": "r²SCAN+rVV10", "program": "dft", "energy_above_hull_meV_per_atom": 0, "magnetic_order": "none"}, "notes_on_the_results": {"notes": ["Without the coupling, neither edge is a threefold level that lies clear of the other bands, so no split-off energy is given.", "Spins at the valence edge: the band's two branches lie 20 meV apart. The edge lies 0.086 Å⁻¹ from the zone-boundary point k = (0, 0, 0.5), where time reversal makes them meet, and 9.9 meV higher than the band there. Near that point they part by 2αk, with a linear coefficient α of 0.13 eV Å along [0 0 1] and next to nothing across it. The spins keep mostly to one axis, along [0 0 1]. Their component along it makes up 97% of their squared length, with each direction of k weighted by its splitting squared. Rashba's pattern makes up 0% of the spins' squared length, with the same weights.", "Spins at the conduction edge: the band's two branches lie 1.3 meV apart. The edge is a valley away from the k-points at which time reversal makes them meet, so it has no linear coefficient. Of such points the band comes nearest to the edge at the zone-boundary point k = (0.5, 0.5, 0.5), 36 meV higher, near which its branches part by 2αk, with α of 0.08 eV Å roughly along [1 0 0], 0.07 along [0 0 1], and next to nothing at right angles to both."]}, "run_times": {"this_property": ["r²SCAN single point, 2 runs (10 atoms): 11 s (36 k-points) and 21 s (144 k-points) on 4 vCPUs (Intel Xeon).", "r²SCAN single point with band energies, 3 runs (10 atoms, 36 k-points): from 19 s (bands at 10 k-points) to 33 s (bands at 64 k-points) on 4 vCPUs (Intel Xeon), summing to 77 s.", "r²SCAN+SOC single point with band energies (10 atoms, 36 k-points, with a search for the band edges over many further k-points): 27 s on 16 vCPUs (AMD EPYC).", "Together these used 14 vCPU-minutes."]}}